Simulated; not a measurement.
{"formula": "MnO", "space_group": "Fm-3m", "property": "relaxed structure and ground state", "method": {"name": "HSEsol", "program": "dft", "in_general": "The crystal is relaxed with density functional theory in a plane-wave PAW code, using HSEsol, a hybrid of PBEsol with a quarter of exact exchange at short range, with spin. DFT starts from a learned potential's guess (PET-MAD or PET-OMat) where that lies near the starting structure, and from the starting structure too where the guess goes far. A few collinear magnetic orders are tried wherever a moment survives, and the relaxation keeps the starting symmetry unless such an order lowers it. All this is at 0 K, for perfectly ordered crystals, without zero-point energy, spin–orbit coupling, a Hubbard U or long-range dispersion forces. Here r²SCAN relaxes each crystal first and searches its magnetic orders. HSEsol then relaxes it again on a coarser k-mesh, and its energy is corrected to the usual mesh by the change that r²SCAN shows between the two. In HSE06, where we tested it, that leaves an error of about 2 meV per atom in an insulator, and up to 20 in a metal. Where both functionals give a crystal no moments and a gap of over 0.15 eV, and r²SCAN shows that the coarser mesh displaces its structure, that is corrected in the same way.", "caveats": ["HSEsol keeps HSE06's screening length, which HSE06's authors chose partly by its agreement with 13 solids' measured band gaps, and this crystal may have been among them."]}, "structure": {"cell": {"a": 4.385}, "sites": [["Mn", "4a", 0, 0, 0], ["O", "4b", 0.5, 0.5, 0.5]], "relaxed_in": "HSEsol", "starting_structure": "a measured one from the Crystallography Open Database", "before_relaxation": {"space_group": "Fm-3m", "cell": {"a": 4.446}, "sites": [["Mn", "4a", 0, 0, 0], ["O", "4b", 0.5, 0.5, 0.5]]}}, "values": {"volume_Å3_per_atom": 10.54, "density_g_per_cm3": 5.59, "formation_energy_eV_per_atom": -1.965, "band_gap_eV": 2.95, "least_direct_gap_eV": 3.67, "magnetic_order": "antiferromagnetic", "net_spin_moment_μB_per_formula_unit": 0.0, "largest_atomic_spin_moment_μB": 4.21}, "measured": ["Measured at an unlisted temperature: a = 4.446 Å (Zhang, Physics and Chemistry of Minerals, 1999; COD 9006658). The relaxed volume is 4.1% smaller."], "notes_on_the_results": {"notes": ["Relaxed MnO: space group Fm-3m, 2 atoms in the primitive cell, 10.54 Å³ per atom, 5.59 g/cm³", "Neighbours: Mn has 6 O at 2.19 Å [MnO₆ octahedron]. O has 6 Mn at 2.19 Å. The shortest Mn–Mn distance is 3.10 Å.", "Formation energy: −1.965 eV per atom, from antiferromagnetic δ-Mn (space group Im-3m, not its usual form) and O₂ molecules.", "Magnetism: antiferromagnetic, with no net moment. Spins are opposed in half of the Mn–Mn pairs at 3.10 Å and in all at 4.38 Å. The spins form alternating (111) layers, 2.5 Å apart. The pairs that O bridges at over 140° are Mn–O–Mn at 4.38 Å (180°), all opposed. The moments within atomic spheres, whose radii are about 0.4 of each atom's shortest bond and so grow with it, are Mn ±4.21 μB. r²SCAN searched the magnetic orders from six collinear starts, and its best with opposed spins was then relaxed in HSEsol, as were parallel spins. In HSEsol it lies 99 meV per Mn below them. In r²SCAN itself, the best order with opposed spins lies 116 meV per Mn below parallel spins.", "This order strains the crystal by up to 1.7%, which is averaged out in the structure above.", "r²SCAN had relaxed the crystal to 10.74 Å³ per atom.", "Band gap (HSEsol): 2.95 eV, indirect. The least direct gap is 3.67 eV. That is in the zone of the magnetic cell, which is twice as large as the crystal's primitive cell and folds its bands. On this structure r²SCAN's gap is 1.77 eV, and its least direct gap is 2.42 eV."]}, "run_times": {"this_calculation": ["r²SCAN single point, 15 runs (spin-polarised): from 1 s (2 atoms, 7×7×7 k-mesh) to 14 s (4 atoms, 512 k-points, light settings) on 4 vCPUs (Intel Xeon), summing to 68 s.", "r²SCAN relaxation, 3 runs (spin-polarised): from 13 s (4 atoms, 196 k-points, 5 steps) to 44 s (2 atoms, 16×16×16 k-mesh, 4 steps) on 4 vCPUs (Intel Xeon), summing to 74 s.", "HSEsol single point, 4 runs (spin-polarised): from 5 s (2 atoms, 6×6×6 k-mesh) to 51 s (4 atoms, 108 k-points) on 16 vCPUs (Intel Xeon), summing to 96 s.", "PBEsol+U single point, 3 runs (spin-polarised): from 1 s (4 atoms, 64 k-points) to 1 s (2 atoms, 5×5×5 k-mesh) on 4 vCPUs (Intel Xeon), summing to 3 s.", "PBEsol+U search for the lowest filling of the orbitals (2 atoms, 5×5×5 k-mesh, spin-polarised, light settings): 1 s on 4 vCPUs (Intel Xeon).", "HSEsol relaxation, 2 runs (spin-polarised, 4 steps): 15 s (2 atoms, 6×6×6 k-mesh) and 33 s (4 atoms, 108 k-points) on 16 vCPUs (Intel Xeon).", "r²SCAN single point with band energies, 2 runs (4 atoms, 864 k-points, spin-polarised): 3 s (bands at 29 k-points) and 5 s (bands at 150 k-points) on 4 vCPUs (Intel Xeon).", "HSEsol single point with band energies (4 atoms, 196 k-points, bands at 4 k-points, spin-polarised): 23 s on 16 vCPUs (Intel Xeon).", "Together these used 55 vCPU-minutes."]}}